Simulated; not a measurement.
{"series": "Selective deposition: AlCl₃ [aluminium trichloride] on each surface", "what_changes": "the surface", "about": "These values are gathered from the members' own records, and the series may have further members that aren't given here. A pair of members is compared in the methods that have both. The methods disagree on it if two put it in opposite orders, each by more than any stated margin, and it's otherwise too close to tell if one is within that margin. Signs are counted likewise. A percentage is null where the mean size is within the margin. Agreement between methods doesn't show that they're right.", "quantities": [{"quantity": "the whole molecule's adsorption energy, in eV", "methods_and_checks": ["Plane-wave PAW DFT on slabs in the DFT code. Learned potentials proposed the structures, r²SCAN+rVV10 converged them, and any other method is a single point on those. Energies have no zero-point terms. The fastest of the searched reactions is taken for each member, by transition-state theory at 250 °C and 10 Pa, so its sort can change along the series. No rate can exceed the gas's collisions with a site. A star marks what is bound to the surface, and an amorphous face is one small patch, whose sites may not be typical. A product can fall back until its by-product leaves, or until a further step uses it up, which is assumed to take a second. An H atom that splits off an arriving molecule on a metal is assumed not to return. This method's transition states missed our check against measurements: r²SCAN+rVV10 put 18 of 19, mostly of small molecules on silicon and metals, lower against the gas than experiments do, and was off by 0.38 eV on average (76% of their mean size, or 3.7 decades in a rate at 250 °C), and rev-vdW-DF2 by 0.30 eV (59%). A second check judged r²SCAN+rVV10's mean errors by pass marks that we fixed beforehand. Its measurements are mostly of small molecules, and its desorptions mostly of weakly bound ones, near 200 K. The 55 free-energy barriers to desorption from metals were 22% off, mostly too high, which passes, but is no better than guessing one value for all (rev-vdW-DF2 was 30% off, mostly too low, and misses). Without Au and Ag r²SCAN+rVV10's error is 32%, which would miss. The 31 on bare oxides and graphite were 18% off, which passes (rev-vdW-DF2 was 29% off, and misses). The 20 prefactors of desorption were 1.5 decades off, mostly too high, which only just passes, but is no better than guessing one value for all. The 16 free-energy barriers to a first reaction on metals were 26% off, mostly too low, which misses (rev-vdW-DF2 was 26% off, mostly too low, and misses). The 14 free-energy barriers to a layer's decomposition on metals were 51% off, mostly too high, which misses, and is no better than guessing one value for all (rev-vdW-DF2 was 50% off, and misses). The worst was four times too high, in a perfect layer that left its fragments no free site, and 3 more layers gave no value. The 10 chances that a precursor reacts at a collision were 4.2 decades off, too high in 8, which misses, and is no better than guessing one value for all (rev-vdW-DF2 was 4.0 decades off, too high in 8, and misses). About half of those references are our estimates from the dose that saturates a face, whereas the calculation is for its best site. The 12 chances that H₂ or CH₄ reacts at a collision with a metal were 1.6 decades off, too high in 12, which passes (rev-vdW-DF2 was 1.0 decades off, too high in 10, and passes). The 43 full layers' densities were 27% off, which misses. On metals the outcome was right for 42 of 43 molecules that react on heating, and 18 of 27 that leave whole, which misses. Another 5 of its slowest cases hadn't ended. No rate was checked for a precursor of Mo, Ru or Hf, on a native oxide, or for any precursor on a layer. These are calculated steps on ideal slabs, and no forecast of whether or where a film grows, even where the methods agree. A rule that we built on such steps called 22 of 50 published cases of selective deposition rightly (44%), where always saying “no selectivity” gets 25."], "members": [{"member": "amorphous SiO₂ with 4.1 OH per nm²", "r²SCAN+rVV10": -1.88, "rev-vdW-DF2": -1.67, "optB88-vdW": -1.81, "HSE06-D3(BJ)": -1.91, "ωB97M-V": -1.79}, {"member": "amorphous Si₃N₄ with 4.3 NH₂ and 4.3 NH per nm²", "r²SCAN+rVV10": -2.53, "rev-vdW-DF2": -2.34, "optB88-vdW": -2.5, "HSE06-D3(BJ)": -2.74, "ωB97M-V": -2.56}, {"member": "bare Cu(111)", "r²SCAN+rVV10": -1.62, "rev-vdW-DF2": -1.23, "optB88-vdW": -1.27}, {"member": "bare Mo(110)", "r²SCAN+rVV10": -2.89, "rev-vdW-DF2": -2.67, "optB88-vdW": -2.62}, {"member": "bare Ru(0001)", "r²SCAN+rVV10": -2.65, "rev-vdW-DF2": -2.29, "optB88-vdW": -2.25}, {"member": "bare W(110)", "r²SCAN+rVV10": -2.72, "rev-vdW-DF2": -2.43, "optB88-vdW": -2.4}, {"member": "methylated amorphous SiO₂ (a model of SiOCH), with 2.8 Si–CH₃ and 1.4 OH per nm²", "r²SCAN+rVV10": -1.45, "rev-vdW-DF2": -1.24, "optB88-vdW": -1.42, "HSE06-D3(BJ)": -1.52, "ωB97M-V": -1.46}], "agreement": {"margin": 0.03, "all methods": {"on_each_member's_sign": {"agree": 7, "disagree": 0}, "on_each_pair's_order": {"agree": 18, "disagree": 3}}, "rev-vdW-DF2 against r²SCAN+rVV10": {"on_each_member's_sign": {"agree": 7, "disagree": 0}, "on_each_pair's_order": {"agree": 19, "disagree": 1, "too_close_to_tell": 1}, "mean_difference": 0.267, "mean_absolute_difference_as_percent_of_the_mean_size": 11.9, "mean_absolute_difference_in_changes_between_members_as_percent_of_their_mean_size": 13.4}, "optB88-vdW against r²SCAN+rVV10": {"on_each_member's_sign": {"agree": 7, "disagree": 0}, "on_each_pair's_order": {"agree": 18, "disagree": 3}, "mean_difference": 0.21, "mean_absolute_difference_as_percent_of_the_mean_size": 9.3, "mean_absolute_difference_in_changes_between_members_as_percent_of_their_mean_size": 27.4}, "HSE06-D3(BJ) against r²SCAN+rVV10": {"on_each_member's_sign": {"agree": 3, "disagree": 0}, "on_each_pair's_order": {"agree": 3, "disagree": 0}, "mean_difference": -0.103, "mean_absolute_difference_as_percent_of_the_mean_size": 5.3, "mean_absolute_difference_in_changes_between_members_as_percent_of_their_mean_size": 16.7}, "ωB97M-V against r²SCAN+rVV10": {"on_each_member's_sign": {"agree": 3, "disagree": 0}, "on_each_pair's_order": {"agree": 3, "disagree": 0}, "mean_difference": 0.0167, "mean_absolute_difference_as_percent_of_the_mean_size": 2.2, "mean_absolute_difference_in_changes_between_members_as_percent_of_their_mean_size": 11.1}}}, {"quantity": "the energy of the fastest reaction's top, from the reactants, in eV", "methods_and_checks": ["Plane-wave PAW DFT on slabs in the DFT code. Learned potentials proposed the structures, r²SCAN+rVV10 converged them, and any other method is a single point on those. Energies have no zero-point terms. The fastest of the searched reactions is taken for each member, by transition-state theory at 250 °C and 10 Pa, so its sort can change along the series. No rate can exceed the gas's collisions with a site. A star marks what is bound to the surface, and an amorphous face is one small patch, whose sites may not be typical. A product can fall back until its by-product leaves, or until a further step uses it up, which is assumed to take a second. An H atom that splits off an arriving molecule on a metal is assumed not to return. This method's transition states missed our check against measurements: r²SCAN+rVV10 put 18 of 19, mostly of small molecules on silicon and metals, lower against the gas than experiments do, and was off by 0.38 eV on average (76% of their mean size, or 3.7 decades in a rate at 250 °C), and rev-vdW-DF2 by 0.30 eV (59%). A second check judged r²SCAN+rVV10's mean errors by pass marks that we fixed beforehand. Its measurements are mostly of small molecules, and its desorptions mostly of weakly bound ones, near 200 K. The 55 free-energy barriers to desorption from metals were 22% off, mostly too high, which passes, but is no better than guessing one value for all (rev-vdW-DF2 was 30% off, mostly too low, and misses). Without Au and Ag r²SCAN+rVV10's error is 32%, which would miss. The 31 on bare oxides and graphite were 18% off, which passes (rev-vdW-DF2 was 29% off, and misses). The 20 prefactors of desorption were 1.5 decades off, mostly too high, which only just passes, but is no better than guessing one value for all. The 16 free-energy barriers to a first reaction on metals were 26% off, mostly too low, which misses (rev-vdW-DF2 was 26% off, mostly too low, and misses). The 14 free-energy barriers to a layer's decomposition on metals were 51% off, mostly too high, which misses, and is no better than guessing one value for all (rev-vdW-DF2 was 50% off, and misses). The worst was four times too high, in a perfect layer that left its fragments no free site, and 3 more layers gave no value. The 10 chances that a precursor reacts at a collision were 4.2 decades off, too high in 8, which misses, and is no better than guessing one value for all (rev-vdW-DF2 was 4.0 decades off, too high in 8, and misses). About half of those references are our estimates from the dose that saturates a face, whereas the calculation is for its best site. The 12 chances that H₂ or CH₄ reacts at a collision with a metal were 1.6 decades off, too high in 12, which passes (rev-vdW-DF2 was 1.0 decades off, too high in 10, and passes). The 43 full layers' densities were 27% off, which misses. On metals the outcome was right for 42 of 43 molecules that react on heating, and 18 of 27 that leave whole, which misses. Another 5 of its slowest cases hadn't ended. No rate was checked for a precursor of Mo, Ru or Hf, on a native oxide, or for any precursor on a layer. These are calculated steps on ideal slabs, and no forecast of whether or where a film grows, even where the methods agree. A rule that we built on such steps called 22 of 50 published cases of selective deposition rightly (44%), where always saying “no selectivity” gets 25."], "members": [{"member": "amorphous SiO₂ with 4.1 OH per nm²", "note": "O–H* + AlCl₃ → O–AlCl₂* + HCl. In r²SCAN+rVV10 its products lie 0.34 eV above that top, which can matter more to its rate.", "r²SCAN+rVV10": -1.2, "rev-vdW-DF2": -0.98, "optB88-vdW": -1.09, "HSE06-D3(BJ)": -1.14, "ωB97M-V": -1.04}, {"member": "amorphous Si₃N₄ with 4.3 NH₂ and 4.3 NH per nm²", "note": "N–H* + AlCl₃ → N–AlCl₂* + HCl. At its path's end the HCl has given its proton to another atom, so its desorption energy includes its forming again. In r²SCAN+rVV10 its products lie 0.45 eV above that top, which can matter more to its rate.", "r²SCAN+rVV10": -1.43, "rev-vdW-DF2": -1.34, "optB88-vdW": -1.46, "HSE06-D3(BJ)": -1.62, "ωB97M-V": -1.45}, {"member": "bare Cu(111)", "note": "AlCl₃ → AlCl₂* + Cl*.", "r²SCAN+rVV10": -1.44, "rev-vdW-DF2": -1.02, "optB88-vdW": -1.03}, {"member": "bare Mo(110)", "note": "AlCl₃ → AlCl* + Cl* + Cl*. A path with no barrier was found."}, {"member": "bare Ru(0001)", "note": "AlCl₃ → AlCl₂* + Cl*.", "r²SCAN+rVV10": -2.62, "rev-vdW-DF2": -2.26, "optB88-vdW": -2.21}, {"member": "bare W(110)", "note": "AlCl₃ → AlCl₂* + Cl*. A path with no barrier was found."}, {"member": "methylated amorphous SiO₂ (a model of SiOCH), with 2.8 Si–CH₃ and 1.4 OH per nm²", "note": "O–H* + AlCl₃ → O–AlCl₂* + HCl. Another proposed path, which might be lower, came to nothing in DFT. In r²SCAN+rVV10 its products lie 0.40 eV above that top, which can matter more to its rate.", "r²SCAN+rVV10": -0.66, "rev-vdW-DF2": -0.57, "optB88-vdW": -0.73, "HSE06-D3(BJ)": -0.71, "ωB97M-V": -0.58}], "agreement": {"margin": 0.03, "all methods": {"on_each_member's_sign": {"agree": 5, "disagree": 0}, "on_each_pair's_order": {"agree": 8, "disagree": 1, "too_close_to_tell": 1}}, "rev-vdW-DF2 against r²SCAN+rVV10": {"on_each_member's_sign": {"agree": 5, "disagree": 0}, "on_each_pair's_order": {"agree": 9, "disagree": 0, "too_close_to_tell": 1}, "mean_difference": 0.236, "mean_absolute_difference_as_percent_of_the_mean_size": 16.1, "mean_absolute_difference_in_changes_between_members_as_percent_of_their_mean_size": 22.4}, "optB88-vdW against r²SCAN+rVV10": {"on_each_member's_sign": {"agree": 5, "disagree": 0}, "on_each_pair's_order": {"agree": 8, "disagree": 1, "too_close_to_tell": 1}, "mean_difference": 0.166, "mean_absolute_difference_as_percent_of_the_mean_size": 14.0, "mean_absolute_difference_in_changes_between_members_as_percent_of_their_mean_size": 33.7}, "HSE06-D3(BJ) against r²SCAN+rVV10": {"on_each_member's_sign": {"agree": 3, "disagree": 0}, "on_each_pair's_order": {"agree": 3, "disagree": 0}, "mean_difference": -0.06, "mean_absolute_difference_as_percent_of_the_mean_size": 9.1, "mean_absolute_difference_in_changes_between_members_as_percent_of_their_mean_size": 32.5}, "ωB97M-V against r²SCAN+rVV10": {"on_each_member's_sign": {"agree": 3, "disagree": 0}, "on_each_pair's_order": {"agree": 3, "disagree": 0}, "mean_difference": 0.0733, "mean_absolute_difference_as_percent_of_the_mean_size": 7.9, "mean_absolute_difference_in_changes_between_members_as_percent_of_their_mean_size": 23.4}}}, {"quantity": "the fastest reaction's barrier from the bound molecule, in eV", "methods_and_checks": ["Plane-wave PAW DFT on slabs in the DFT code. Learned potentials proposed the structures, r²SCAN+rVV10 converged them, and any other method is a single point on those. Energies have no zero-point terms. The fastest of the searched reactions is taken for each member, by transition-state theory at 250 °C and 10 Pa, so its sort can change along the series. No rate can exceed the gas's collisions with a site. A star marks what is bound to the surface, and an amorphous face is one small patch, whose sites may not be typical. A product can fall back until its by-product leaves, or until a further step uses it up, which is assumed to take a second. An H atom that splits off an arriving molecule on a metal is assumed not to return. This method's transition states missed our check against measurements: r²SCAN+rVV10 put 18 of 19, mostly of small molecules on silicon and metals, lower against the gas than experiments do, and was off by 0.38 eV on average (76% of their mean size, or 3.7 decades in a rate at 250 °C), and rev-vdW-DF2 by 0.30 eV (59%). A second check judged r²SCAN+rVV10's mean errors by pass marks that we fixed beforehand. Its measurements are mostly of small molecules, and its desorptions mostly of weakly bound ones, near 200 K. The 55 free-energy barriers to desorption from metals were 22% off, mostly too high, which passes, but is no better than guessing one value for all (rev-vdW-DF2 was 30% off, mostly too low, and misses). Without Au and Ag r²SCAN+rVV10's error is 32%, which would miss. The 31 on bare oxides and graphite were 18% off, which passes (rev-vdW-DF2 was 29% off, and misses). The 20 prefactors of desorption were 1.5 decades off, mostly too high, which only just passes, but is no better than guessing one value for all. The 16 free-energy barriers to a first reaction on metals were 26% off, mostly too low, which misses (rev-vdW-DF2 was 26% off, mostly too low, and misses). The 14 free-energy barriers to a layer's decomposition on metals were 51% off, mostly too high, which misses, and is no better than guessing one value for all (rev-vdW-DF2 was 50% off, and misses). The worst was four times too high, in a perfect layer that left its fragments no free site, and 3 more layers gave no value. The 10 chances that a precursor reacts at a collision were 4.2 decades off, too high in 8, which misses, and is no better than guessing one value for all (rev-vdW-DF2 was 4.0 decades off, too high in 8, and misses). About half of those references are our estimates from the dose that saturates a face, whereas the calculation is for its best site. The 12 chances that H₂ or CH₄ reacts at a collision with a metal were 1.6 decades off, too high in 12, which passes (rev-vdW-DF2 was 1.0 decades off, too high in 10, and passes). The 43 full layers' densities were 27% off, which misses. On metals the outcome was right for 42 of 43 molecules that react on heating, and 18 of 27 that leave whole, which misses. Another 5 of its slowest cases hadn't ended. No rate was checked for a precursor of Mo, Ru or Hf, on a native oxide, or for any precursor on a layer. These are calculated steps on ideal slabs, and no forecast of whether or where a film grows, even where the methods agree. A rule that we built on such steps called 22 of 50 published cases of selective deposition rightly (44%), where always saying “no selectivity” gets 25."], "members": [{"member": "amorphous SiO₂ with 4.1 OH per nm²", "note": "O–H* + AlCl₃ → O–AlCl₂* + HCl. In r²SCAN+rVV10 its products lie 0.34 eV above that top, which can matter more to its rate.", "r²SCAN+rVV10": 0.68, "rev-vdW-DF2": 0.69, "optB88-vdW": 0.73, "HSE06-D3(BJ)": 0.77, "ωB97M-V": 0.75}, {"member": "amorphous Si₃N₄ with 4.3 NH₂ and 4.3 NH per nm²", "note": "N–H* + AlCl₃ → N–AlCl₂* + HCl. At its path's end the HCl has given its proton to another atom, so its desorption energy includes its forming again. In r²SCAN+rVV10 its products lie 0.45 eV above that top, which can matter more to its rate.", "r²SCAN+rVV10": 1.1, "rev-vdW-DF2": 1.0, "optB88-vdW": 1.03, "HSE06-D3(BJ)": 1.12, "ωB97M-V": 1.11}, {"member": "bare Cu(111)", "note": "AlCl₃ → AlCl₂* + Cl*.", "r²SCAN+rVV10": 0.18, "rev-vdW-DF2": 0.21, "optB88-vdW": 0.24}, {"member": "bare Ru(0001)", "note": "AlCl₃ → AlCl₂* + Cl*.", "r²SCAN+rVV10": 0.03, "rev-vdW-DF2": 0.03, "optB88-vdW": 0.05}, {"member": "methylated amorphous SiO₂ (a model of SiOCH), with 2.8 Si–CH₃ and 1.4 OH per nm²", "note": "O–H* + AlCl₃ → O–AlCl₂* + HCl. Another proposed path, which might be lower, came to nothing in DFT. In r²SCAN+rVV10 its products lie 0.40 eV above that top, which can matter more to its rate.", "r²SCAN+rVV10": 0.79, "rev-vdW-DF2": 0.67, "optB88-vdW": 0.69, "HSE06-D3(BJ)": 0.81, "ωB97M-V": 0.88}], "agreement": {"margin": 0.03, "all methods": {"on_each_member's_sign": {"agree": 4, "disagree": 0, "too_close_to_tell": 1}, "on_each_pair's_order": {"agree": 9, "disagree": 1}}, "rev-vdW-DF2 against r²SCAN+rVV10": {"on_each_member's_sign": {"agree": 4, "disagree": 0, "too_close_to_tell": 1}, "on_each_pair's_order": {"agree": 9, "disagree": 0, "too_close_to_tell": 1}, "mean_difference": -0.036, "mean_absolute_difference_as_percent_of_the_mean_size": 9.4, "mean_absolute_difference_in_changes_between_members_as_percent_of_their_mean_size": 14.9}, "optB88-vdW against r²SCAN+rVV10": {"on_each_member's_sign": {"agree": 4, "disagree": 0, "too_close_to_tell": 1}, "on_each_pair's_order": {"agree": 9, "disagree": 1}, "mean_difference": -0.008, "mean_absolute_difference_as_percent_of_the_mean_size": 10.8, "mean_absolute_difference_in_changes_between_members_as_percent_of_their_mean_size": 16.0}, "HSE06-D3(BJ) against r²SCAN+rVV10": {"on_each_member's_sign": {"agree": 3, "disagree": 0}, "on_each_pair's_order": {"agree": 3, "disagree": 0}, "mean_difference": 0.0433, "mean_absolute_difference_as_percent_of_the_mean_size": 5.1, "mean_absolute_difference_in_changes_between_members_as_percent_of_their_mean_size": 16.7}, "ωB97M-V against r²SCAN+rVV10": {"on_each_member's_sign": {"agree": 3, "disagree": 0}, "on_each_pair's_order": {"agree": 3, "disagree": 0}, "mean_difference": 0.0567, "mean_absolute_difference_as_percent_of_the_mean_size": 6.6, "mean_absolute_difference_in_changes_between_members_as_percent_of_their_mean_size": 19.0}}}, {"quantity": "the fastest reaction's effective free-energy barrier G at 250 °C and 10 Pa, in eV, such that its rate for a site is (kT/h) exp(−G/kT)", "methods_and_checks": ["Plane-wave PAW DFT on slabs in the DFT code. Learned potentials proposed the structures, r²SCAN+rVV10 converged them, and any other method is a single point on those. Energies have no zero-point terms. The fastest of the searched reactions is taken for each member, by transition-state theory at 250 °C and 10 Pa, so its sort can change along the series. No rate can exceed the gas's collisions with a site. A star marks what is bound to the surface, and an amorphous face is one small patch, whose sites may not be typical. A product can fall back until its by-product leaves, or until a further step uses it up, which is assumed to take a second. An H atom that splits off an arriving molecule on a metal is assumed not to return. This method's transition states missed our check against measurements: r²SCAN+rVV10 put 18 of 19, mostly of small molecules on silicon and metals, lower against the gas than experiments do, and was off by 0.38 eV on average (76% of their mean size, or 3.7 decades in a rate at 250 °C), and rev-vdW-DF2 by 0.30 eV (59%). A second check judged r²SCAN+rVV10's mean errors by pass marks that we fixed beforehand. Its measurements are mostly of small molecules, and its desorptions mostly of weakly bound ones, near 200 K. The 55 free-energy barriers to desorption from metals were 22% off, mostly too high, which passes, but is no better than guessing one value for all (rev-vdW-DF2 was 30% off, mostly too low, and misses). Without Au and Ag r²SCAN+rVV10's error is 32%, which would miss. The 31 on bare oxides and graphite were 18% off, which passes (rev-vdW-DF2 was 29% off, and misses). The 20 prefactors of desorption were 1.5 decades off, mostly too high, which only just passes, but is no better than guessing one value for all. The 16 free-energy barriers to a first reaction on metals were 26% off, mostly too low, which misses (rev-vdW-DF2 was 26% off, mostly too low, and misses). The 14 free-energy barriers to a layer's decomposition on metals were 51% off, mostly too high, which misses, and is no better than guessing one value for all (rev-vdW-DF2 was 50% off, and misses). The worst was four times too high, in a perfect layer that left its fragments no free site, and 3 more layers gave no value. The 10 chances that a precursor reacts at a collision were 4.2 decades off, too high in 8, which misses, and is no better than guessing one value for all (rev-vdW-DF2 was 4.0 decades off, too high in 8, and misses). About half of those references are our estimates from the dose that saturates a face, whereas the calculation is for its best site. The 12 chances that H₂ or CH₄ reacts at a collision with a metal were 1.6 decades off, too high in 12, which passes (rev-vdW-DF2 was 1.0 decades off, too high in 10, and passes). The 43 full layers' densities were 27% off, which misses. On metals the outcome was right for 42 of 43 molecules that react on heating, and 18 of 27 that leave whole, which misses. Another 5 of its slowest cases hadn't ended. No rate was checked for a precursor of Mo, Ru or Hf, on a native oxide, or for any precursor on a layer. These are calculated steps on ideal slabs, and no forecast of whether or where a film grows, even where the methods agree. A rule that we built on such steps called 22 of 50 published cases of selective deposition rightly (44%), where always saying “no selectivity” gets 25."], "members": [{"member": "amorphous SiO₂ with 4.1 OH per nm²", "note": "O–H* + AlCl₃ → O–AlCl₂* + HCl. In r²SCAN+rVV10 its products lie 0.34 eV above that top, which can matter more to its rate. In r²SCAN+rVV10 that rate is 10^4.3 s⁻¹. Even unreacted, the molecule stays bound for over a second.", "r²SCAN+rVV10": 0.91, "rev-vdW-DF2": 0.91, "optB88-vdW": 0.91, "HSE06-D3(BJ)": 0.91, "ωB97M-V": 0.91}, {"member": "amorphous Si₃N₄ with 4.3 NH₂ and 4.3 NH per nm²", "note": "N–H* + AlCl₃ → N–AlCl₂* + HCl. At its path's end the HCl has given its proton to another atom, so its desorption energy includes its forming again. In r²SCAN+rVV10 its products lie 0.45 eV above that top, which can matter more to its rate. In r²SCAN+rVV10 that rate is 10^1.3 s⁻¹. Even unreacted, the molecule stays bound for over a second.", "r²SCAN+rVV10": 1.22, "rev-vdW-DF2": 1.1, "optB88-vdW": 1.17, "HSE06-D3(BJ)": 1.22, "ωB97M-V": 1.21}, {"member": "bare Cu(111)", "note": "AlCl₃ → AlCl₂* + Cl*. No value is given, since a reaction is crossed far faster than any lasts, so that the rate would rest on what happens next."}, {"member": "bare Mo(110)", "note": "AlCl₃ → AlCl* + Cl* + Cl*. A path with no barrier was found. In r²SCAN+rVV10 that rate is 10^4.3 s⁻¹. Even unreacted, the molecule stays bound for over a second.", "r²SCAN+rVV10": 0.91, "rev-vdW-DF2": 0.91, "optB88-vdW": 0.91}, {"member": "bare Ru(0001)", "note": "AlCl₃ → AlCl₂* + Cl*. No value is given, since a reaction is crossed far faster than any lasts, so that the rate would rest on what happens next. Even unreacted, the molecule stays bound for over a second."}, {"member": "bare W(110)", "note": "AlCl₃ → AlCl₂* + Cl*. A path with no barrier was found. In r²SCAN+rVV10 that rate is 10^4.3 s⁻¹. Even unreacted, the molecule stays bound for over a second.", "r²SCAN+rVV10": 0.91, "rev-vdW-DF2": 0.91, "optB88-vdW": 0.91}, {"member": "methylated amorphous SiO₂ (a model of SiOCH), with 2.8 Si–CH₃ and 1.4 OH per nm²", "note": "O–H* + AlCl₃ → O–AlCl₂* + HCl. Another proposed path, which might be lower, came to nothing in DFT. In r²SCAN+rVV10 its products lie 0.40 eV above that top, which can matter more to its rate. In r²SCAN+rVV10 that rate is 10^4.3 s⁻¹.", "r²SCAN+rVV10": 0.91, "rev-vdW-DF2": 0.91, "optB88-vdW": 0.91, "HSE06-D3(BJ)": 0.91, "ωB97M-V": 0.91}], "agreement": {"margin": 0.05, "all methods": {"on_each_member's_sign": {"agree": 5, "disagree": 0}, "on_each_pair's_order": {"agree": 4, "disagree": 0, "too_close_to_tell": 6}}, "rev-vdW-DF2 against r²SCAN+rVV10": {"on_each_member's_sign": {"agree": 5, "disagree": 0}, "on_each_pair's_order": {"agree": 4, "disagree": 0, "too_close_to_tell": 6}, "mean_difference": -0.024, "mean_absolute_difference_as_percent_of_the_mean_size": 2.5, "mean_absolute_difference_in_changes_between_members_as_percent_of_their_mean_size": 38.7}, "optB88-vdW against r²SCAN+rVV10": {"on_each_member's_sign": {"agree": 5, "disagree": 0}, "on_each_pair's_order": {"agree": 4, "disagree": 0, "too_close_to_tell": 6}, "mean_difference": -0.01, "mean_absolute_difference_as_percent_of_the_mean_size": 1.0, "mean_absolute_difference_in_changes_between_members_as_percent_of_their_mean_size": 16.1}, "HSE06-D3(BJ) against r²SCAN+rVV10": {"on_each_member's_sign": {"agree": 3, "disagree": 0}, "on_each_pair's_order": {"agree": 2, "disagree": 0, "too_close_to_tell": 1}, "mean_difference": 0.0, "mean_absolute_difference_as_percent_of_the_mean_size": 0.0, "mean_absolute_difference_in_changes_between_members_as_percent_of_their_mean_size": 0.0}, "ωB97M-V against r²SCAN+rVV10": {"on_each_member's_sign": {"agree": 3, "disagree": 0}, "on_each_pair's_order": {"agree": 2, "disagree": 0, "too_close_to_tell": 1}, "mean_difference": -0.00333, "mean_absolute_difference_as_percent_of_the_mean_size": 0.3, "mean_absolute_difference_in_changes_between_members_as_percent_of_their_mean_size": 3.2}}}]}